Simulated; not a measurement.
{"formula": "IrSbS", "space_group": "P2_13", "property": "Bader charges", "method": {"name": "r²SCAN, with Bader's analysis of the density", "program": "our DFT code", "known_error": "In our tests on over 100 crystals, our DFT code's and VASP's mean charges of an element differed by 0.01 e in the median, and by about 0.3 e at most, in perchlorates, where our DFT code's match a calculation with all the electrons."}, "notes": ["A Bader charge is not an oxidation state: in a salt it's usually smaller, and in an alloy it also counts how the atoms share the space.", "Our own script averages the atoms' charges, and gives any maximum of the density on a bond between two like atoms of a non-metal or metalloid to those atoms.", "The values leave out spin–orbit coupling.", "The remaining notes are on the crystal's structure and ground state.", "The gap in r²SCAN is typically 20 to 30% too narrow, by our tests.", "With spin–orbit coupling a gap in r²SCAN is usually too narrow, so it needn't be nearer the real one than the gap without."], "structure": {"cell": {"a": 6.073}, "sites": [["Ir", "4a", 0.0118, 0.0118, 0.0118], ["Sb", "4a", 0.3779, 0.3779, 0.3779], ["S", "4a", 0.6165, 0.6165, 0.6165]], "relaxed_in": "r²SCAN", "starting_structure": "a calculated one from the Materials Project"}, "values": {"mean_charges_e": {"Ir": -0.24, "Sb": 0.87, "S": -0.63}, "mean_basin_volumes_Å3": {"Ir": 19.0, "Sb": 19.0, "S": 18.0}}, "ground_state": {"method": "r²SCAN", "program": "our DFT code", "energy_above_hull_meV_per_atom": 0, "magnetic_order": "none"}, "run_times": {"this_property": ["Our DFT code, r²SCAN single point with Bader charges (12 atoms, 250 k-points): 18 s on 4 vCPUs (AMD EPYC)."]}}